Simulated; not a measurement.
{"formula": "KHg2PdBr8", "space_group": "P-1", "property": "band gap", "method": {"name": "HSE06, without phonons or spin–orbit coupling", "program": "dft", "known_error": "In our one test on a magnet of a 4d or 5d metal HSE06's gap was about 2 eV wider than the measured one, and in 44 magnetic insulators of 3d metals it missed by 0.7 eV on average."}, "notes": ["Whether the gap is direct is judged in the zone of the magnetic cell, which is twice as large as the crystal's primitive cell and folds its bands.", "Spin–orbit coupling, which is left out, may change this gap.", "The remaining notes are on the crystal's structure and ground state.", "r²SCAN+rVV10 can choose the wrong magnetic order, or give one to a crystal that really has none."], "caution": "The crystal's structure or ground state is in some doubt; see the notes after the results.", "values": {"band_gap_eV": 1.49, "gap_type": "indirect", "least_direct_gap_eV": 1.59, "band_gap_with_spin_orbit_eV": null, "sizes_of_the_largest_moments_within_atomic_spheres_μB": {"Pd": 0.52, "Br": 0.14}}, "structure": {"cell": {"a": 6.65, "b": 6.53, "c": 9.103, "alpha": 111.22, "beta": 92.46, "gamma": 102.19}, "sites": [["K", "1a", 0, 0, 0], ["Hg", "2i", 0.5163, 0.2816, 0.771], ["Pd", "1b", 0, 0, 0.5], ["Br", "2i", 0.0789, 0.6786, 0.2271], ["Br", "2i", 0.2198, 0.884, 0.6667], ["Br", "2i", 0.3071, 0.2767, 0.4854], ["Br", "2i", 0.4942, 0.2815, 0.0876]], "relaxed_in": "r²SCAN+rVV10", "starting_structure": "a calculated one from the Alexandria database"}, "ground_state": {"method": "r²SCAN+rVV10", "program": "dft", "energy_above_hull_meV_per_atom": 47, "band_gap_eV": 0.7, "band_gap_with_spin_orbit_eV": 0.68, "magnetic_order": "antiferromagnetic"}, "notes_on_the_results": {"notes": ["HSE06 with spin–orbit coupling isn't set up here for magnets. The change that the coupling makes in r²SCAN+rVV10 would leave a gap of 1.48 eV, but what it does to this partly filled shell there needn't hold in HSE06.", "The remaining notes are on the crystal's structure and ground state.", "The crystal's relaxation moved far from the starting structure."]}, "run_times": {"this_property": ["HSE06 single point with band energies (24 atoms, 12 k-points, bands at 10 k-points, spin-polarised): 92 s on 32 vCPUs (Intel Xeon)."]}}